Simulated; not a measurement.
{"step": "ZrF* + H* → Zr* + HF*", "face": "ZrSi₂(021)", "about": "Part of a network of reactions for the thermal atomic layer deposition of ZrSi2 on itself. The slab was cut from the crystal at rev-vdW-DF2's lattice (a = 3.698, b = 14.789, c = 3.674 Å), and is 8.9 Å thick, with its lowest 56% of atoms held and Si outermost. In rev-vdW-DF2 it had the lowest surface energy, by only 2.8%, of 36 endings of 9 low-index faces that aren't polar, each in its smallest cell, at chemical potentials midway between those of the film's equilibria with its two neighbouring solids. In rev-vdW-DF2's tests of this slab with Cl, CO and an adatom, a finer k-mesh than the energies' moved an energy of adsorption by up to 0.02 eV (1.3%), a wider cell (where the site was the same) by 0.03 eV (2.3%), and more held layers by 0.10 eV (7.1%), where the percentages are of those energies' mean size. By rev-vdW-DF2's static energies this ending would take up more Si even at the film's Si-poor limit, so a lone fragment here binds to a face that would probably be partly covered.", "method": "Plane-wave PAW DFT in our DFT code. rev-vdW-DF2 made the structures and vibrations, from starts that learned potentials proposed, and r²SCAN+rVV10, optB88-vdW and RPBE are single points on those structures. optB88-vdW is close kin to rev-vdW-DF2, so their agreement shows little, and RPBE has no dispersion, so it binds large fragments too weakly. A star marks what is adsorbed. Each fragment is alone in its cell on a clean face, where a film that grows is crowded and rough. Energies are electronic, with no zero-point energy unless they say so. The slab is Zr18Si36, with its lowest 30 atoms held, in a cell of 0.92 nm² by 27.5 Å, with a dipole correction. Its k-mesh is 2×2 shifted for structures and 3×3 for energies, which are extrapolated from a Gaussian smearing of 0.2 eV. Each energy had a search for lower electronic states. rev-vdW-DF2's also tested for a magnet, and the other methods have spin only where it found one. Wavenumbers are with the slab held still, so by the reduced mass the stretch of a bond to one of its atoms is too low, by up to about half where that atom is much the lighter. Reactants and products are each at their lowest found, and apart, from runs that aren't among those timed here. Atoms count as bonded within 1.22 times the sum of their covalent radii plus 0.1 Å, and hollows of different stacking aren't told apart.", "search": "The learned potential PET-MAD began 18 scans and 40 guesses with the bonds half made, and refined the lowest. DFT tried 1 of the lowest paths, and a lower one may exist. Moves between sites and conformers are taken to be faster than the step. One calculator jumped between all these structures, which is the likely cause of any warning on its trajectory's energy.", "known_errors": ["Against 15 barriers of small molecules on Ru, Rh, Ir and NiAl, derived from measurements (three are those of functionals that match molecular beams, one of them RPBE), the mean absolute error was 0.41 eV (46% of the mean size) in rev-vdW-DF2, 0.50 (55%) in r²SCAN+rVV10, 0.35 (39%) in optB88-vdW and 0.16 (18%) in RPBE. On average rev-vdW-DF2 put the 7 from the gas 0.56 eV (77%) too low, the 5 splittings on the surface 0.29 eV (31%) too low and the 3 recombinations 0.28 eV (22%) too high. In rev-vdW-DF2, 29 differences between them of over 0.2 eV (0.87 on average) were 58% off, and 86% had the right sign. So rev-vdW-DF2 missed our pass mark (0.2 eV and 25%, with differences under 50% off and 85% right in sign). RPBE met it. Trends between faces are barely tested. No measured case had a halogen, a precursor or a large ligand, or was on Mo or a silicide.", "In all 26 whole reactions that were checked against tabulated enthalpies (of metal halides, carbonyls and RuO₄), all four methods put the way from the gaseous precursor to the film too far uphill, by a mean 1.6 to 1.9 eV a molecule (47% to 57% of the mean size). Their spread doesn't show this error, and how it's shared among the steps is unknown.", "A random 162 steps were searched again on PET-MAD alone, about three times as hard and from another seed. In rev-vdW-DF2 its top was over 0.1 eV lower (about 14% of a typical barrier) in 24, and that much higher in 11. Only 10 of the lower ones were converged saddles that lead to the products, and those were at most 0.5 eV lower.", "As a test of the program alone, VASP made r²SCAN+rVV10 single points on the same structures for 1099 steps of smaller fragments without spin. Its barriers differed from our DFT code's by a mean 0.004 eV (0.6% of their mean size), and by at most 0.03."], "outcome": "The top is a saddle that was converged on DFT's forces, with a negative curvature along its mode. DFT relaxations from its two sides gave the structures before and after it. Those could stop at 0.05 eV/Å, so either may be a shelf and no true minimum. It's the highest point of a path of several stages, not all of which DFT followed.", "top_above_the_reactants_eV": {"rev-vdW-DF2": 2.6, "r²SCAN+rVV10": 2.76, "optB88-vdW": 2.66, "RPBE": 2.5, "range": "0.26 eV, 10% of their mean size (0.16 eV without RPBE)"}, "reaction_energy_eV": {"rev-vdW-DF2": 2.48, "r²SCAN+rVV10": 2.62, "optB88-vdW": 2.54, "RPBE": 2.54, "range": "0.14 eV, 6% of their mean size (0.14 eV without RPBE)", "signs": "agree"}, "rates": {"about": "By transition-state theory, at kT/h over the highest in free energy of the top and the two sides, with no tunnelling, diffusion or count of equivalent paths. Where two fragments meet, a constant is per site, and is to be multiplied by both coverages. The adsorbate's atoms vibrate harmonically on a rigid slab, with imaginary modes and those under 50 cm⁻¹ raised to that, which understates the entropy of what is loosely bound.", "°C": [200, 300, 400], "forward": {"rev-vdW-DF2_zero_point_change_to_the_top_eV": 0.05, "rev-vdW-DF2_prefactor_over_the_top_at_300_°C_per_s": "1.7e+13", "log10_rate_constant_per_s": {"rev-vdW-DF2": [-15.1, -10.1, -6.5], "r²SCAN+rVV10": [-16.7, -11.4, -7.7], "optB88-vdW": [-15.7, -10.6, -7.0], "RPBE": [-14.5, -9.6, -6.2], "range": [2.2, 1.8, 1.5], "range_without_RPBE": [1.6, 1.3, 1.2]}}, "backward": {"rev-vdW-DF2_zero_point_change_to_the_top_eV": 0.02, "rev-vdW-DF2_prefactor_over_the_top_at_300_°C_per_s": "2.6e+13", "log10_rate_constant_per_s": {"rev-vdW-DF2": [11.8, 12.1, 12.4], "r²SCAN+rVV10": [11.6, 12.0, 12.2], "optB88-vdW": [11.9, 12.2, 12.4], "RPBE": [13.0, 13.1, 13.1], "range": [1.4, 1.1, 0.9], "range_without_RPBE": [0.3, 0.2, 0.2]}}}, "in_rev-vdW-DF2": {"apart": {"ZrF*": "Zr to 4 Si and 2 Zr", "H*": "H to 1 Si and 1 Zr", "Zr*": "Zr to 4 Si and 3 Zr", "HF*": "F to 1 Zr"}, "along_the_path": {"before": {"eV_against_the_top_on_the_structures_mesh": -0.44, "parting_Zr1–F2_Å": 2.31, "forming_F2–H3_Å": 1.03, "bonded": "Zr to 4 Si and 3 Zr"}, "top": {"eV_against_the_top_on_the_structures_mesh": 0.0, "parting_Zr1–F2_Å": 3.84, "forming_F2–H3_Å": 0.95, "bonded": "Zr to 4 Si and 3 Zr"}, "after": {"eV_against_the_top_on_the_structures_mesh": -0.01, "parting_Zr1–F2_Å": 4.38, "forming_F2–H3_Å": 0.96, "bonded": "Zr to 4 Si and 3 Zr"}}, "at_the_top": {"bonds_to_the_slab_Å": {"Zr1–Si(s)": [2.59, 2.6, 2.71, 3.05], "Zr1–Zr(s)": [3.0, 3.02, 3.79]}, "own_bonds_Å": {"F2–H3": 0.95}, "bader_charge_e": 0.96, "bader_charges_e": {"Zr1": 1.05, "F2": -0.75, "H3": 0.66}, "work_function_eV": {"clean": 4.95, "with_it": 4.55}, "d_band_centre_of_the_bonded_atoms_when_clean_eV": 1.3, "largest_move_of_a_slab_atom_Å": 0.21, "wavenumbers_cm-1": "31i 47 74 127 166 175 345 409 3533", "structure_Å": "Zr1 0.00 0.00 0.64; F2 -2.00 -2.79 2.35; H3 -2.14 -3.42 1.65; Si(s) 0.45 -0.26 -2.02; Zr(s) 2.74 -1.81 -1.25; Zr(s) -2.24 -0.81 -1.18; Zr(s) -0.06 2.43 -1.17; Si(s) 2.25 0.89 -0.33; Si(s) 0.07 -2.38 -0.38; Si(s) -2.48 1.69 0.08"}}, "notes": ["In RPBE the top lies below the reactants or the products, so the barrier is only the rise to the higher of those."], "run_times": ["a search for a fragment's poses with the learned potential PET-MAD (56 atoms): 138 s on 16 vCPUs (AMD EPYC).", "a search for a step's saddles with the learned potential PET-MAD (57 atoms): 1,024 s on 16 vCPUs (Intel Xeon).", "rev-vdW-DF2 search for a saddle and its ends in our DFT code, with the learned potential PET-MAD choosing the steps (57 atoms): 1,420 s on 16 vCPUs (AMD EPYC).", "rev-vdW-DF2 relaxation of a slab in our DFT code (54 atoms): 18 s on 16 vCPUs (AMD EPYC).", "rev-vdW-DF2 single point on a slab in our DFT code, with a search for lower electronic states, 3 runs (54 to 57 atoms): 10 to 330 s each on 16 vCPUs (AMD EPYC, Intel Xeon).", "r²SCAN+rVV10 single point on a slab in our DFT code, with a search for lower electronic states, 2 runs (54 to 57 atoms): 90 to 227 s each on 16 vCPUs (AMD EPYC, Intel Xeon).", "optB88-vdW single point on a slab in our DFT code, with a search for lower electronic states, 2 runs (54 to 57 atoms): 27 to 75 s each on 16 vCPUs (AMD EPYC, Intel Xeon).", "RPBE single point on a slab in our DFT code, with a search for lower electronic states, 2 runs (54 to 57 atoms): 17 to 42 s each on 16 vCPUs (AMD EPYC, Intel Xeon).", "rev-vdW-DF2 force constants of an adsorbate by finite differences in our DFT code (57 atoms): 141 s on 16 vCPUs (AMD EPYC)."]}